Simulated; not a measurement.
{"step": "CH3CH2OH* → CH3CH2O* + H*", "covered_by": "hfac*, 3 in the cell, or 1.9 a nm²", "abbreviations": {"hfac": "hexafluoroacetylacetonate, C5HO2F6"}, "face": "Ir(111)", "about": "Part of a network of reactions for the thermal atomic layer deposition of Ir on itself. The slab was cut from the crystal at rev-vdW-DF2's lattice (a = 3.859 Å), and is 11.1 Å thick, with its lowest 67% of atoms held. In rev-vdW-DF2's tests of this slab with Cl, CO and an adatom, a finer k-mesh than the energies' moved an energy of adsorption by up to 0.02 eV (1.0%), a wider cell (where the site was the same) by 0.05 eV (2.3%), and more held layers by 0.06 eV (2.9%), where the percentages are of those energies' mean size.", "method": "Plane-wave PAW DFT in our DFT code. rev-vdW-DF2 made the structures and vibrations, from starts that learned potentials proposed, and r²SCAN+rVV10, optB88-vdW and RPBE are single points on those structures. optB88-vdW is close kin to rev-vdW-DF2, so their agreement shows little. RPBE has no dispersion, so it binds large fragments too weakly, to the slab and to each other. A star marks what is adsorbed. Energies are electronic, with no zero-point energy unless they say so. PET-MAD ran with D3 dispersion. The slab is Ir150, with its lowest 100 atoms held, in a cell of 1.61 nm² by 30 Å, with a dipole correction. Its k-mesh is 2×2 shifted for structures and 3×3 shifted for energies, which are extrapolated from a Gaussian smearing of 0.2 eV. Each energy had a search for lower electronic states. rev-vdW-DF2's also tested for a magnet, and the other methods have spin only where it found one. In a bond or a structure the slab's atoms are marked (s) and the layer's (l), and z is from the slab's highest atom under the layer alone. Atoms count as bonded within 1.22 times the sum of their covalent radii plus 0.1 Å, and hollows of different stacking aren't told apart. Wavenumbers are with the slab held still, so by the reduced mass the stretch of a bond to one of its atoms is too low, by up to about half where that atom is much the lighter. The layer is held still too, so the stretch of a heavy atom's bond to one of its light atoms can be several times too low. The layer's copies are spectators, and whatever the equation names is added to them. Every structure has that same count, which stay whole on the slab but are arranged anew, and its energy is taken against the layer alone, as its own search arranged it, which needn't be the lowest way. What is added can squeeze the spectators into the rest of a small cell, which can cost more than on a wide face at this coverage. Only a metal atom that is added, bare or in a complex, may bond to spectators, and not if one of its ligands is their like. Any other bond to one counts as another species, and so as another step. Whether such a layer would form, or last at a process's temperature, isn't tested here. Each reactant and product is at its lowest found, in a cell of its own with the whole layer.", "the_layer_alone_in_rev-vdW-DF2": {"copies_by_their_bonds": {"C to 1 Ir (×2); O to 1 Ir (×2)": 3}}, "search": "The learned potential PET-MAD began 18 scans and 40 guesses with the bonds half made, tried tops in 64 further arrangements of the spectators, and refined the lowest. DFT tried 3 of its lowest paths, and a lower one may exist. Moves between sites, of the spectators too, are taken to be faster than the step.", "known_errors": ["Against 15 barriers of small molecules on Ru, Rh, Ir and NiAl, derived from measurements (three are those of functionals that match molecular beams, one of them RPBE), the mean absolute error was 0.41 eV (46% of the mean size) in rev-vdW-DF2, 0.50 (55%) in r²SCAN+rVV10, 0.35 (39%) in optB88-vdW and 0.16 (18%) in RPBE. On average rev-vdW-DF2 put the 7 from the gas 0.56 eV (77%) too low, the 5 splittings on the surface 0.29 eV (31%) too low and the 3 recombinations 0.28 eV (22%) too high. In rev-vdW-DF2, 29 differences between them of over 0.2 eV (0.87 on average) were 58% off, and 86% had the right sign. So rev-vdW-DF2 missed our pass mark (0.2 eV and 25%, with differences under 50% off and 85% right in sign). RPBE met it. Trends between faces are barely tested. No measured case had a halogen, a precursor or a large ligand, or was on Mo or a silicide.", "That check is of clean faces. Among spectators only two values were checked, water's binding among O on Ru and CO's barrier to burning among O on Rh (with 0.44 of a layer, against the measured 0.5), and the mean absolute error was 0.18 eV (20% of the mean size) in rev-vdW-DF2, 0.33 (37%) in r²SCAN+rVV10, 0.18 (21%) in optB88-vdW and 0.27 (30%) in RPBE. These are too few for a pass.", "A lower arrangement may exist. A fragment that is no step's reactant has seldom had such a start.", "Of 161 random states and tops on covered faces, a search twice as long from another seed found one lower by over 0.1 eV for 29 (18%), by 1.12 eV at most, and only a higher one for 25. It found one for 1 of the 2 that had none.", "In 14 random cases with no spin in the narrower cells, VASP's r²SCAN+rVV10 gave the saddles' heights over their two ends within 0.008 eV of this program's on average (1.0% of their mean size), and 0.04 eV at worst."], "outcome": "The top is a saddle that was converged on DFT's forces, with a negative curvature along its mode. DFT relaxations from its two sides gave the structures before and after it. Those could stop at 0.05 eV/Å, so either may be a shelf and no true minimum.", "top_above_the_reactants_eV": {"covered": {"rev-vdW-DF2": 1.04, "r²SCAN+rVV10": 1.2, "optB88-vdW": 1.05, "RPBE": 0.65, "range": "0.55 eV, 56% of their mean size (0.16 eV without RPBE)"}, "clean": {"rev-vdW-DF2": 0.71, "r²SCAN+rVV10": 0.77, "optB88-vdW": 0.75, "RPBE": 0.74}}, "top_above_the_free_molecule_eV": {"covered": {"rev-vdW-DF2": -0.06, "r²SCAN+rVV10": -0.24, "optB88-vdW": -0.16, "RPBE": 1.08, "range": "1.32 eV, 343% of their mean size (0.18 eV without RPBE)", "signs": "differ, but only by RPBE's"}, "clean": {"rev-vdW-DF2": -0.08, "r²SCAN+rVV10": -0.23, "optB88-vdW": -0.08, "RPBE": 0.78}}, "top_above_the_products_eV": {"covered": {"rev-vdW-DF2": 0.51, "r²SCAN+rVV10": 0.63, "optB88-vdW": 0.51, "RPBE": 0.32, "range": "0.31 eV, 63% of their mean size (0.12 eV without RPBE)"}, "clean": {"rev-vdW-DF2": 0.61, "r²SCAN+rVV10": 0.75, "optB88-vdW": 0.64, "RPBE": 0.44}}, "reaction_energy_eV": {"covered": {"rev-vdW-DF2": 0.53, "r²SCAN+rVV10": 0.57, "optB88-vdW": 0.55, "RPBE": 0.33, "range": "0.24 eV, 48% of their mean size (0.04 eV without RPBE)", "signs": "agree"}, "clean": {"rev-vdW-DF2": 0.1, "r²SCAN+rVV10": 0.02, "optB88-vdW": 0.11, "RPBE": 0.3}}, "rise_of_the_top_from_the_clean_face_eV": {"rev-vdW-DF2": 0.02, "r²SCAN+rVV10": -0.01, "optB88-vdW": -0.08, "RPBE": 0.31, "range": "0.39 eV, 371% of their mean size (0.10 eV without RPBE)", "signs": "differ, but only by RPBE's"}, "rates": {"about": "By transition-state theory, at kT/h over the highest in free energy of the top and the two sides, with no tunnelling, diffusion or count of equivalent paths. Where two fragments meet, a constant is per site, and is to be multiplied by both coverages. The adsorbate's atoms vibrate harmonically on a rigid slab, with imaginary modes and those under 50 cm⁻¹ raised to that, which understates the entropy of what is loosely bound. They leave out the layer's own vibrations and the entropy of its arrangements.", "°C": [200, 300, 400], "forward": {"rev-vdW-DF2_zero_point_change_to_the_top_eV": -0.21, "rev-vdW-DF2_prefactor_over_the_top_at_300_°C_per_s": "8.7e+12", "log10_rate_constant_per_s": {"rev-vdW-DF2": [4.1, 5.7, 6.8], "r²SCAN+rVV10": [2.4, 4.3, 5.6], "optB88-vdW": [3.9, 5.6, 6.7], "RPBE": [8.2, 9.1, 9.7], "range": [5.8, 4.8, 4.1], "range_without_RPBE": [1.7, 1.4, 1.2]}}, "backward": {"rev-vdW-DF2_zero_point_change_to_the_top_eV": -0.07, "rev-vdW-DF2_prefactor_over_the_top_at_300_°C_per_s": "1.8e+13", "log10_rate_constant_per_s": {"rev-vdW-DF2": [8.5, 9.4, 10.0], "r²SCAN+rVV10": [7.2, 8.3, 9.1], "optB88-vdW": [8.6, 9.4, 10.0], "RPBE": [10.5, 11.0, 11.4], "range": [3.3, 2.7, 2.3], "range_without_RPBE": [1.4, 1.1, 0.9]}}, "from_the_gas": {"about": "Of an ideal gas that is trapped at every collision, and then either leaves or takes this step, on 15 sites a nm². It assumes a free way to where the path begins, which may be a ready hole in the layer, so the real chance may be orders of magnitude lower.", "collisions_per_site_and_s_at_10_Pa": [12000.0, 11000.0, 10000.0], "log10_chance_per_collision_if_the_way_in_is_free": {"rev-vdW-DF2": [-2.3, -2.6, -2.7], "r²SCAN+rVV10": [-0.6, -1.1, -1.4], "optB88-vdW": [-1.3, -1.7, -2.0], "RPBE": [-14.5, -12.7, -11.3], "range": [13.9, 11.6, 9.9], "range_without_RPBE": [1.7, 1.5, 1.3]}}}, "in_rev-vdW-DF2": {"apart": {"CH3CH2OH*": "O to 1 Ir", "CH3CH2O*": "O to 2 Ir", "H*": "H to 1 Ir"}, "along_the_path": {"before": {"eV_against_the_top_on_the_structures_mesh": -0.83, "parting_O8–H9_Å": 0.98, "bonded": "O to 1 Ir"}, "top": {"eV_against_the_top_on_the_structures_mesh": 0.0, "parting_O8–H9_Å": 1.47, "bonded": "O to 1 Ir; H to 1 Ir"}, "after": {"eV_against_the_top_on_the_structures_mesh": -0.43, "parting_O8–H9_Å": 2.75, "bonded": "O to 1 Ir; H to 1 Ir"}}, "at_the_top": {"bonds_to_the_slab_Å": {"O8–Ir(s)": [2.07], "H9–Ir(s)": [1.74]}, "own_bonds_Å": {"C1–H2": 1.1, "C1–H3": 1.1, "C1–H4": 1.1, "C1–C5": 1.51, "C5–H6": 1.12, "C5–H7": 1.11, "C5–O8": 1.43}, "bader_charge_e": -0.11, "bader_charges_e": {"C1": 0.03, "H2": 0.02, "H3": 0.02, "H4": 0.03, "C5": 0.47, "H6": 0.01, "H7": 0.03, "O8": -0.9, "H9": 0.2}, "work_function_eV": {"the_layer_alone": 6.14, "with_it": 5.83}, "wavenumbers_cm-1": "907i 63 82 130 215 224 260 293 542 715 798 868 986 1071 1106 1165 1231 1303 1350 1393 1426 1442 2657 2914 2955 3023 3033", "to_the_nearest_spectators_Å": ["H6–F(l) 2.43", "H4–F(l) 2.63", "H7–F(l) 2.64"], "structure_Å": "C1 0.00 0.00 4.16; H2 -0.86 -0.37 4.74; H3 0.37 0.92 4.63; H4 0.79 -0.76 4.19; C5 -0.43 0.28 2.74; H6 -0.82 -0.65 2.25; H7 -1.25 1.02 2.69; O8 0.68 0.77 1.98; H9 1.39 -0.39 1.42; Ir(s) 0.37 1.13 -0.03; Ir(s) 1.76 -1.23 -0.06; F(l) -2.74 -1.92 3.04; F(l) 1.48 -3.00 2.99; F(l) -3.60 2.22 2.87"}}, "notes": ["Some of the clean face's values are from a cell of another width.", "In RPBE the reactant lies above the free molecule at this structure, so barriers and rates from that state mean little there."], "doubts": ["The barrier to getting through the layer from the gas has no estimate here, and may be what limits this step."], "run_times": ["a search for a fragment's layers with the learned potential PET-MAD (234 atoms): 5,997 s on 16 vCPUs (AMD EPYC).", "anneals by molecular dynamics, and relaxations with a learned potential, and not DFT (192 atoms): 169 s on one shared H100.", "relaxations with a learned potential, and not DFT (192 atoms): 3 s on one shared H100.", "rev-vdW-DF2 relaxation of a slab in our DFT code, 4 runs (192 atoms): 476 to 725 s each on 16 vCPUs (AMD EPYC).", "a run of our DFT code that needed more memory, 2 runs (192 atoms): 425 to 481 s each on 16 vCPUs (AMD EPYC).", "a run of our DFT code that needed more memory, 2 runs (192 to 201 atoms): 1,106 to 1,212 s each on 32 vCPUs (AMD EPYC).", "rev-vdW-DF2 single point on a slab in our DFT code, with a search for lower electronic states, 2 runs (192 to 201 atoms): 1,039 to 1,584 s each on 60 vCPUs (AMD EPYC, Intel Xeon).", "a search for a fragment's poses with the learned potential PET-MAD (159 atoms): 1,469 s on 16 vCPUs (Intel Xeon).", "a search for a step's saddles with the learned potential PET-MAD, 2 runs (159 to 201 atoms): 1,182 to 4,300 s each on 16 vCPUs (AMD EPYC).", "a search for a fragment's poses among spectators with the learned potential PET-MAD (201 atoms): 1,674 s on 16 vCPUs (Intel Xeon).", "rev-vdW-DF2 search for a saddle and its ends in our DFT code, with the learned potential PET-MAD choosing the steps (201 atoms): 4,289 s on 16 vCPUs (Intel Xeon).", "rev-vdW-DF2 single point on a slab in our DFT code, with a search for lower electronic states (192 atoms): 1,171 s on 32 vCPUs (AMD EPYC).", "r²SCAN+rVV10 single point on a slab in our DFT code, with a search for lower electronic states (192 atoms): 1,039 s on 16 vCPUs (AMD EPYC).", "optB88-vdW single point on a slab in our DFT code, with a search for lower electronic states (192 atoms): 357 s on 16 vCPUs (AMD EPYC).", "RPBE single point on a slab in our DFT code, with a search for lower electronic states (192 atoms): 304 s on 16 vCPUs (AMD EPYC).", "rev-vdW-DF2 single point on a slab in our DFT code, with a search for lower electronic states (192 atoms): 203 s on 16 vCPUs (AMD EPYC).", "r²SCAN+rVV10 single point on a slab in our DFT code, with a search for lower electronic states (201 atoms): 466 s on 32 vCPUs (AMD EPYC).", "optB88-vdW single point on a slab in our DFT code, with a search for lower electronic states (201 atoms): 169 s on 32 vCPUs (AMD EPYC).", "RPBE single point on a slab in our DFT code, with a search for lower electronic states (201 atoms): 194 s on 32 vCPUs (AMD EPYC).", "rev-vdW-DF2 force constants of an adsorbate by finite differences in our DFT code, 2 runs (201 atoms): 2,748 to 4,881 s each on 16 vCPUs (Intel Xeon)."]}